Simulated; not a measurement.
{"formula": "CdBr2", "space_group": "P6_3mc", "property": "Seebeck coefficient against doping and temperature", "of": {"carriers": "electrons"}, "method": {"name": "Boltzmann equation at a constant relaxation time, on HSE06's bands with spin–orbit coupling, as our own script fitted them to its levels and r²SCAN's", "program": "The DFT code and BoltzTraP2 26.3.1", "known_error": "In our only tests with gaps over 1 eV in r²SCAN, on three oxides and TiCoSb, whose gaps reach 2.2 eV, it fell short of all 14 measured coefficients, typically by a third. Our checks add no k-points between the lines that a note describes, so a value can occasionally be off by several times what they show, above all where many bands cross near an edge, as in a supercell."}, "notes": ["Each mass is that of one parabolic band with as many electrons and the same conductivity or Seebeck coefficient.", "The values without an axis are for grains of all orientations side by side.", "While one sign of carrier conducts, the coefficient depends on how the relaxation time changes with energy, and not on its length. The second set of values has scattering in proportion to the density of states, which in doped crystals missed measurements by more, nearly always falling short, and sometimes had the wrong sign.", "The highest power factor is sought among the dopings of 10¹⁷ to 10²¹ per cm³ that give the coefficient the carriers' own sign, and leave the Fermi level within 0.5 eV of the gap.", "Doping only moves the Fermi level in the static crystal's bands, which is crude at 10²¹ per cm³. Phonon drag and polarons are left out, and whether the crystal can be so doped or so heated isn't calculated.", "The remaining notes are on the crystal's structure and ground state.", "The gap of a halide in r²SCAN+rVV10 is typically 25 to 35% too narrow, by our tests."], "caution": "Some of these results are doubtful; see the notes after them.", "values": {"net_doping_per_cm3": [1e+18, 1e+19, 1e+20, 1e+21], "seebeck_coefficient_microvolt_per_K": {"300 K": [-329, -148, -40, null], "600 K": [-420, -228, -78, null], "900 K": [-474, -280, -113, null]}, "seebeck_coefficient_with_scattering_by_density_of_states_microvolt_per_K": {"300 K": [-284, -109, -21, null], "600 K": [-370, -181, -45, null], "900 K": [-421, -228, -68, null]}, "seebeck_coefficient_by_axis_microvolt_per_K": {"a": {"300 K": [-329, -148, -40, null], "600 K": [-420, -228, -79, null], "900 K": [-474, -280, -113, null]}, "c": {"300 K": [-328, -147, -39, null], "600 K": [-419, -228, -77, null], "900 K": [-474, -280, -113, null]}}, "conductivity_over_relaxation_time_1e18_per_ohm_m_s": {"300 K": [0.099, 0.97, 8.7, null], "600 K": [0.095, 0.94, 8.5, null], "900 K": [0.091, 0.9, 8.3, null]}, "conductivity_over_relaxation_time_by_axis_1e18_per_ohm_m_s": {"a": {"300 K": [0.1, 1.0, 9.0, null], "600 K": [0.098, 0.97, 8.8, null], "900 K": [0.094, 0.93, 8.6, null]}, "c": {"300 K": [0.094, 0.91, 8.2, null], "600 K": [0.089, 0.88, 8.0, null], "900 K": [0.085, 0.84, 7.7, null]}}, "fermi_level_above_the_conduction_band_bottom_eV": {"300 K": [-0.03, 0.05, 0.26, null], "600 K": [-0.12, 0.01, 0.25, null], "900 K": [-0.23, -0.04, 0.23, null]}, "conductivity_mass_in_electron_masses": {"300 K": [0.28, 0.29, 0.32, null], "600 K": [0.3, 0.3, 0.33, null], "900 K": [0.31, 0.31, 0.34, null]}, "seebeck_mass_in_electron_masses": {"300 K": [0.28, 0.28, 0.29, null], "600 K": [0.28, 0.28, 0.29, null], "900 K": [0.29, 0.29, 0.3, null]}, "highest_power_factor_over_relaxation_time_1e10_W_per_m_K2_s": {"300 K": 2.1, "600 K": 6.0, "900 K": 11}, "doping_at_that_power_factor_per_cm3": {"300 K": 1e+19, "600 K": 4e+19, "900 K": 7e+19}, "seebeck_coefficient_at_that_power_factor_microvolt_per_K": {"300 K": -130, "600 K": -134, "900 K": -136}, "gap_of_these_bands_eV": 3.89}, "structure": {"cell": {"a": 3.98, "c": 12.567}, "sites": [["Cd", "2b", "1/3", "2/3", 0], ["Br", "2a", 0, 0, 0.1246], ["Br", "2b", "1/3", "2/3", 0.3753]], "relaxed_in": "r²SCAN+rVV10", "starting_structure": "a calculated one from the Materials Project"}, "ground_state": {"method": "r²SCAN+rVV10", "program": "dft", "energy_above_hull_meV_per_atom": 0, "magnetic_order": "none"}, "notes_on_the_results": {"notes": ["The bands are r²SCAN's, corrected by a fit to HSE06's own levels at 41 k-points. Near the edges the fit misses a point that is left out of it by about 2 meV, on average.", "The bands have a gap of 3.89 eV, against a gap of 3.35 eV in r²SCAN with spin–orbit coupling.", "The sums count the calculated bands' states within 1.2 eV of the band edges, with BoltzTraP2's limit on the Fermi function's argument (fd._FD_XMAX) set to 60. For the second set, our script finds the mean squared velocity at each energy in bins of 0.005 meV, on up to eight randomly shifted k-meshes.", "BoltzTraP2 interpolated the bands from 224 k-points that symmetry leaves distinct, and misses further points near the edges by about 1 meV. The crystal's lattice planes lie up to 12.6 Å apart, so each k-point near a band edge was put on a line of 12 across the zone, at right angles to those planes. As a check, the sums were repeated with lines of half as many, and with a Fourier series that is smoother from one line to the next, each time with other random shifts. That changes the given tables of Seebeck coefficients and conductivities by 3% or less, with a coefficient's size taken as at least 86 μV/K and at most 500.", "A null Seebeck coefficient at one doping is where the Fermi level would lie over 0.5 eV beyond the gap, which wasn't calculated."]}, "run_times": {"this_property": ["r²SCAN single point, 2 runs (6 atoms): 6 s (72 k-points) and 8 s (300 k-points) on 4 vCPUs (AMD EPYC).", "r²SCAN single point with band energies, 2 runs (6 atoms, 72 k-points): 6 s (bands at 13 k-points) and 11 s (bands at 64 k-points) on 4 vCPUs (AMD EPYC).", "r²SCAN+SOC single point with band energies, 3 runs (6 atoms, 72 k-points): from 17 s (bands at 10 k-points) to 25 s (bands at 28 k-points) on 4 vCPUs (Intel Xeon), summing to 60 s.", "r²SCAN+SOC single point with band energies (6 atoms, 72 k-points, bands at 65 k-points): 15 s on 16 vCPUs (Intel Xeon).", "Gaussian-process model of a hybrid's correction to the bands, 3 runs: 2 s each on 4 vCPUs (AMD EPYC), summing to 6 s.", "HSE06+SOC single point with band energies, 2 runs (6 atoms, 50 k-points, light settings): 3.2 min (bands at 13 k-points) and 4.0 min (bands at 18 k-points) on 16 vCPUs (Intel Xeon).", "r²SCAN+SOC single point with band energies (6 atoms, 72 k-points, bands at 152 k-points): 20 s on 16 vCPUs (Intel Xeon).", "BoltzTraP2, band interpolation and Boltzmann transport, 3 runs (6 atoms, 24 bands): from 41 s (224 irreducible k-points) to 62 s (146 irreducible k-points) on 4 vCPUs (AMD EPYC), summing to 2.7 min.", "Together these used 2.4 vCPU-hours."]}}